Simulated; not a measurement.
{"formula": "SrRh2SnSb", "space_group": "P4/nmm", "property": "plasma frequency and Fermi velocity", "method": {"name": "r²SCAN", "program": "The DFT code and BoltzTraP2 26.3.1", "known_error": "In our tests on 28 metals, its plasma frequencies missed the measured ones by 13% in the median and were mostly too high, most of all in the magnets Fe and FeSn, at 1.7 and 2.6 times the measured."}, "notes": ["BoltzTraP2 interpolated the bands from 840 irreducible k-points. The sums over the Fermi surface are at 300 K, without spin–orbit coupling. The plasma frequency is Drude's, unscreened. All electrons are taken to have one mean free path λ, which isn't calculated. Correlations that make electrons heavier are left out.", "These are the figures of the magnetic order that is given, and can change much with that order."], "caution": "The crystal's structure or ground state is in some doubt; see the notes after the results.", "structure": {"origin_choice": 2, "cell": {"a": 4.489, "c": 10.916}, "sites": [["Sr", "2c", 0.25, 0.25, 0.2479], ["Rh", "2a", 0.75, 0.25, 0], ["Rh", "2c", 0.25, 0.25, 0.6326], ["Sn", "2b", 0.75, 0.25, 0.5], ["Sb", "2c", 0.25, 0.25, 0.8723]], "relaxed_in": "r²SCAN", "starting_structure": "a calculated one from the Open Quantum Materials Database"}, "values": {"plasma_frequency_eV": 3.78, "rms_fermi_velocity_1e5_m_per_s": 4.14, "resistivity_times_mean_free_path_1e-16_ohm_m2": 15.3, "lowest_plasma_frequency_eV": 2.92, "highest_plasma_frequency_eV": 4.14, "resistivity_times_mean_free_path_along_best_axis_1e-16_ohm_m2": 12.7, "resistivity_times_mean_free_path_along_worst_axis_1e-16_ohm_m2": 25.4}, "ground_state": {"method": "r²SCAN", "program": "dft", "energy_above_hull_meV_per_atom": 0, "magnetic_order": "antiferromagnetic", "kind_of_order_is_decided_in_this_method": false}, "notes_on_the_results": {"notes": ["The plasma frequency is 4.14 eV in the ab plane and 2.92 along c, with a root mean square of 3.78. On their own k-mesh, these sums have 0.70 states per eV and atom at the Fermi level.", "The resistivity times λ is 12.7 × 10⁻¹⁶ Ω m² in the ab plane and 25.4 along c, with a harmonic mean of 15.3.", "The remaining notes are on the crystal's structure and ground state.", "The magnetic order is undecided, since the lowest states are too close to rank with confidence. DFT often gives a metal weak moments that the real one lacks, so this one's may not be real."]}, "run_times": {"this_property": ["r²SCAN single point with band energies, 11 runs (20 atoms, 256 k-points, spin-polarised): from 49 s (bands at 40 k-points) to 3.8 min (bands at 320 k-points) on 16 vCPUs (AMD EPYC), summing to 26 min.", "BoltzTraP2, band interpolation and Boltzmann transport, 5 runs (20 atoms): from 6 s (34 bands, 330 irreducible k-points) to 12 s (34 bands, 840 irreducible k-points) on 4 vCPUs (AMD EPYC), summing to 39 s.", "Together these used 6.9 vCPU-hours."]}}